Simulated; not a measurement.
{"formula": "RbSmMo2O8", "space_group": "Pbcn", "property": "point defect", "of": {"defect": "Nb on Mo's site"}, "method": {"name": "HSE06 supercell at one k-point, with the atoms held where r²SCAN left them after a search in PBEsol, and corrected for its size", "program": "VASP 6.6.1, with our DFT code for the band gap and the permittivities, and pydefect 0.10.1 for the correction"}, "notes": ["Charges from +1 to −1 were calculated, in a supercell of 96 atoms whose images lie 9.6 Å apart. There, at one mean-value k-point, away from Γ, VASP relaxed ten defect structures with PBEsol, and then, with r²SCAN, the best at each charge that the defect held. A relaxation stops, often at its first step in the second functional, once it is predicted to gain under 4 meV more in the first or 8 meV in the second, and that gain is counted. One that runs out of steps may have up to 50 meV left. The size correction (after Kumagai and Oba) uses a static permittivity taken as 6.3 to 10.8 by axis. In our DFT code's perturbation theory with r²SCAN a polar vibration is too near zero in frequency to fix the permittivity, and that vibration is taken as real and very soft.", "Where Nb has a partly filled d or f shell, its levels are less sure, since its structures and spins come from semilocal functionals, and a hybrid too can misplace such a shell.", "This Nb has no valence electron left to give once the defect's charge is −1, so at +1 the further holes are on the host's atoms. Only the nearest neighbours are listed, so longer bonds may be left out.", "In such a compound of Mo, HSE06's gap may be too wide as well as too narrow, and the levels' depths err with it.", "The remaining notes are on the crystal's structure and ground state.", "Sm is calculated as trivalent, with its 4f electrons held in the core, so their moment and levels are left out. Its PAW file is pslibrary's, regenerated with an added f projector that was set by agreement with VASP.", "Sm's empty 4f level may really lie below the conduction band, and narrow the gap.", "The gap in r²SCAN is usually too narrow, unless a real 4f level lies inside it."], "caution": "Some of these results are doubtful; see the notes after them.", "structure": {"cell": {"a": 5.142, "b": 19.161, "c": 8.147}, "sites": [["Rb", "4c", 0, 0.2282, 0.25], ["Sm", "4c", 0, 0.9945, 0.25], ["Mo", "8d", 0.0208, 0.4011, 0.5134], ["O", "8d", 0.1017, 0.3174, 0.9783], ["O", "8d", 0.2253, 0.4037, 0.3393], ["O", "8d", 0.2473, 0.4641, 0.0019], ["O", "8d", 0.2369, 0.41, 0.6834]], "relaxed_in": "r²SCAN", "starting_structure": "a measured one from the Crystallography Open Database"}, "values": {"host_band_gap_eV": 5.11, "stable_charges": [1, -1], "transition_levels": [{"charges": "+1/-1", "above_valence_band_eV": 1.6, "below_conduction_band_eV": 3.51}]}, "ground_state": {"method": "r²SCAN", "program": "our DFT code", "energy_above_hull_meV_per_atom": 0, "magnetic_order_without_4f_moments": "none"}, "notes_on_the_results": {"notes": ["VASP then ran HSE06 on three of the defect's structures and on the perfect cell, with the atoms held. Those are the states that were stable in r²SCAN or might become so, with any other spin that lay lowest in PBEsol but that neither of the two could hold, and the hybrid hasn't tested any other charge. The valence-band top is the perfect cell's highest level, moved by r²SCAN's step from its k-point to the true top, and the gap of 5.1 eV is HSE06's by our DFT code. The 4f electrons of Sm are held in the core, so any band edge, level or trapping that they would bring is left out.", "As the Fermi level rises through the gap, the defect's charge goes from +1 to −1. (+1/−1) lies 1.60 eV above the valence-band top and 3.51 eV below the conduction-band bottom. It takes more than one electron at once (negative U), and there the charge 0 lies 0.25 eV higher.", "Counting from the valence-band top, the study from r²SCAN's energies, in the same gap, has (+1/−1) at 1.47 eV.", "At a charge of −1, it has 4 O at 1.81 to 1.96 Å, where Mo had 4 O at 1.72 to 1.84 Å. At a charge of +1, it has 6 O at 1.87 to 2.20 Å, where Mo had 4 O at 1.72 to 1.84 Å, and lies 0.6 Å off the site, and one O atom has moved 1.2 Å off its site, and two O have formed a bond of 1.49 Å.", "At a charge of +1, HSE06 leaves a force of 0.7 eV/Å, net of any in the perfect cell, on an atom, so that state might gain up to some tenths of an eV by relaxing.", "The remaining notes are on the crystal's structure and ground state.", "Learned potentials relaxed some other structures of this formula and put them higher, and DFT didn't calculate them, so one may still be lower."], "on_the_method": {"known_error": "Only two deep acceptors' levels were checked, which were 0.06 and 0.13 eV deeper than measured."}}, "run_times": {"this_property": ["Our DFT code, r²SCAN single point (48 atoms, 12 k-points): 25 s on 4 vCPUs (Intel Xeon).", "Our DFT code, HSE06 single point with band energies (48 atoms, 8 k-points, bands at 1 k-point): 2.6 min on 32 vCPUs (Intel Xeon).", "Our DFT code, r²SCAN single point with band energies (48 atoms, 24 k-points, bands at 4 k-points): 14 s on 16 vCPUs (AMD EPYC).", "Our DFT code, r²SCAN DFPT Γ-point phonons, permittivity and Born charges with their ground state (48 atoms, 12 k-points): 37 min on 16 vCPUs (Intel Xeon).", "pydefect, finite-size charge corrections, 11 runs: 2 to 4 s each on 4 vCPUs, summing to 32 s.", "Its runs, timed or not, include those on the perfect crystal, and the semilocal search for the defect's structures."]}}